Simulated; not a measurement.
{"formula": "BaMg2As2", "space_group": "Pnma", "property": "spin–orbit splittings at the band edges", "method": {"name": "r²SCAN with spin–orbit coupling", "program": "dft", "known_error": "In our tests on 11 semiconductors with no atom heavier than tellurium, r²SCAN's split-off energies were typically 5% under the measured ones (in Carrier and Wei, arXiv:cond-mat/0403409), while its gaps are usually too narrow, and its spin splittings have had only one test against measurement (Sakano et al., arXiv:1205.3005)."}, "notes": ["The bands, and so the gap, were made self-consistent with spin–orbit coupling, with no atom moved.", "The crystal has an inversion, which with time reversal keeps every level twofold, so no band's spins are split.", "The remaining notes are on the crystal's structure and ground state.", "The gap in r²SCAN+rVV10 is typically 20 to 30% too narrow, by our tests."], "caution": "Some of these results are doubtful; see the notes after them.", "values": {"r²SCAN_gap_without_the_coupling_eV": 1.47, "r²SCAN_gap_with_the_coupling_eV": 1.41, "valence_top_at": "Γ", "conduction_bottom_at": "Γ", "valence_spin_splitting_meV": 0, "valence_spin_splitting_coefficient_α_eV_Å": 0, "conduction_spin_splitting_meV": 0, "conduction_spin_splitting_coefficient_α_eV_Å": 0}, "structure": {"cell": {"a": 10.556, "b": 4.375, "c": 11.241}, "sites": [["Ba", "4c", 0.2476, 0.25, 0.1798], ["Mg", "4c", 0.4076, 0.25, 0.4493], ["Mg", "4c", 0.4541, 0.25, 0.8958], ["As", "4c", 0.0135, 0.25, 0.8343], ["As", "4c", 0.1609, 0.25, 0.4685]], "relaxed_in": "r²SCAN+rVV10", "starting_structure": "a guess, made by putting other elements into another crystal's structure, and relaxing or resizing it with learned potentials"}, "ground_state": {"method": "r²SCAN+rVV10", "program": "dft", "energy_above_hull_meV_per_atom": 34, "magnetic_order": "none"}, "notes_on_the_results": {"notes": ["Without the coupling, the valence edge at Γ has three levels within 253 meV. With it, the second pair of levels there lies 124 meV lower than the first, and the third 359 meV lower. The closest fit to one threefold level has a split-off energy of 220 meV. That doesn't count as a value, since without the coupling another level lies only 56 meV beyond them, and may be among those pairs.", "Without the coupling, the conduction edge isn't a threefold level that lies clear of the other bands, so it gets no split-off energy.", "The remaining notes are on the crystal's structure and ground state.", "The crystal lies 34 meV per atom above another structure of this formula, one from the Materials Project in space group P-3m1."]}, "run_times": {"this_property": ["r²SCAN single point, 2 runs (20 atoms): 9 s (20 k-points) and 20 s (84 k-points) on 4 vCPUs (Intel Xeon).", "r²SCAN single point with band energies (20 atoms, 20 k-points, bands at 58 k-points): 25 s on 16 vCPUs (Intel Xeon).", "r²SCAN single point with band energies (20 atoms, 20 k-points, bands at 4 k-points): 14 s on 4 vCPUs (Intel Xeon).", "r²SCAN+SOC single point with band energies (20 atoms, 20 k-points, with a search for the band edges over many further k-points): 38 s on 16 vCPUs (Intel Xeon).", "Together these used 20 vCPU-minutes."]}}